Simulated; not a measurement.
{"formula": "Li4BiCoO6", "space_group": "C2", "property": "Bader charges", "method": {"name": "r²SCAN+U (U = 2.3 eV on Co), with Bader's analysis of the density", "program": "our DFT code", "known_error": "In our tests on over 100 crystals, our DFT code's and VASP's mean charges of an element differed by 0.01 e in the median, and by about 0.3 e at most, in perchlorates, where our DFT code's match a calculation with all the electrons."}, "notes": ["A Bader charge is not an oxidation state: in a salt it's usually smaller, and in an alloy it also counts how the atoms share the space.", "Our own script averages the atoms' charges, and gives any maximum of the density on a bond between two like atoms of a non-metal or metalloid to those atoms.", "The values leave out spin–orbit coupling.", "The remaining notes are on the crystal's structure and ground state.", "In a compound of low-spin Fe, Co or Ni without moments, the gap in r²SCAN+U can be too wide as well as too narrow."], "structure": {"cell": {"a": 5.141, "b": 9.04, "c": 5.098, "beta": 108.03}, "sites": [["Li", "2a", 0, 0, 0], ["Li", "2a", 0, 0.294, 0], ["Li", "2a", 0, 0.6176, 0], ["Li", "2b", 0, 0.4686, 0.5], ["Bi", "2b", 0, 0.8027, 0.5], ["Co", "2b", 0, 0.1342, 0.5], ["O", "4c", 0.2211, 0.9798, 0.7332], ["O", "4c", 0.2281, 0.2832, 0.7306], ["O", "4c", 0.2364, 0.1382, 0.2702]], "relaxed_in": "r²SCAN+U (U = 2.3 eV on Co)", "starting_structure": "a calculated one from the Open Quantum Materials Database"}, "values": {"mean_charges_e": {"Li": 0.9, "Bi": 2.53, "Co": 1.48, "O": -1.27}, "mean_basin_volumes_Å3": {"Li": 3.0, "Bi": 12.2, "Co": 7.2, "O": 13.5}}, "ground_state": {"method": "r²SCAN+U", "program": "our DFT code", "energy_above_hull_meV_per_atom": 2, "magnetic_order": "none"}, "run_times": {"this_property": ["Our DFT code, r²SCAN+U single point with Bader charges (12 atoms, 320 k-points): 74 s on 4 vCPUs (Intel Xeon)."]}}